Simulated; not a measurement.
{"formula": "Fe5Ga3Si2", "space_group": "Cmcm", "property": "orbital make-up of the electronic states", "method": {"name": "r²SCAN, with Löwdin's projections of the states", "program": "our DFT code", "known_error": "In our tests on 61 crystals, our DFT code and VASP agreed within 0.05 eV on a centre and 1 point on a share nine times in ten, but another choice of orbitals often changes a share by 10 to 60% of itself, and typically moves a centre by 0.1 eV, or by 0.3 for an early metal's d and 0.7 for a metal's p."}, "notes": ["Our DFT code projects the states on free atoms' orbitals, made orthogonal by Löwdin's method, and our own script averages over energy, so counts and shares are approximate.", "A shell's centre is the mean energy of the middle 80% of its filled states, over all its element's atoms, and its marks are the means around their 10% and 90% points. Its count includes its share of the bonds, so a formally empty shell has one too.", "Energies are from the Fermi level, and states are counted down to −12 eV, or −17 for Ga 4s, Ga 4p and Si 3p. A shell may have gaps between its marks, so its centre is a mean and needn't be a level. Weight in a distant band can pull a mark far out, and the centre too.", "Densities of states are of both spins, and are converged to about 5%, except beside narrow peaks and in dips. Those at the Fermi level are averaged over about 0.1 eV, so beside a steep edge they take in its tail.", "The rest of the states lies in shells that aren't named, such as most elements' outer s, or in no orbital, as between the atoms. Most metals' empty p shells aren't projected on, so their neighbours' counts and shares take in part of that weight.", "The remaining notes are on the crystal's structure and ground state.", "r²SCAN puts the magnetic metals Cr, Fe and Co too low in energy beside many of their compounds, so one that has been made can seem unstable, most of all where that element is among its competing phases.", "r²SCAN can give a metal moments that are too large, or that the real one lacks, and can choose the wrong order."], "structure": {"cell": {"a": 3.947, "b": 11.733, "c": 11.377}, "sites": [["Fe", "4c", 0, 0.3409, 0.25], ["Fe", "8f", 0, 0.1536, 0.1419], ["Fe", "8f", 0, 0.4695, 0.6425], ["Ga", "4a", 0, 0, 0], ["Ga", "8f", 0, 0.3299, 0.0232], ["Si", "4c", 0, 0.7215, 0.25], ["Si", "4c", 0, 0.9591, 0.25]], "relaxed_in": "r²SCAN", "starting_structure": "a guess, made by putting other elements into a known structure and scaling its cell"}, "values": {"filled_shells": {"Fe 3d": {"electrons_per_atom": 6.8, "centre_eV": -2.77, "lower_mark_eV": -5.0, "upper_mark_eV": -0.9}, "Ga 4s": {"electrons_per_atom": 1.1, "centre_eV": -7.02, "lower_mark_eV": -10.3, "upper_mark_eV": -3.0}, "Ga 4p": {"electrons_per_atom": 2.3, "centre_eV": -4.09, "lower_mark_eV": -9.1, "upper_mark_eV": -1.0}, "Si 3p": {"electrons_per_atom": 3.0, "centre_eV": -4.31, "lower_mark_eV": -7.6, "upper_mark_eV": -1.2}}, "states_at_the_fermi_level_per_eV_per_atom": 0.43, "mean_states_per_eV_per_atom_in_ranges_from_the_fermi_level": {"−1.5 to 0 eV": 0.59, "−0.3 to 0 eV": 0.4, "0 to 0.3 eV": 0.43, "0 to 1.5 eV": 0.64}, "shares_at_the_fermi_level_percent": {"Fe 3d": 70, "Ga 4p": 12, "Si 3p": 9, "Ga 4s": 2, "the rest": 7}, "states_at_the_fermi_level_per_eV_per_atom_of_its_element": {"Fe 3d": 0.59, "Ga 4s": 0.029, "Ga 4p": 0.17, "Si 3p": 0.19}}, "ground_state": {"method": "r²SCAN", "program": "our DFT code", "energy_above_hull_meV_per_atom": 54, "magnetic_order": "antiferromagnetic"}, "notes_on_the_results": {"notes": ["Within 1.5 eV of the Fermi level the density of states, per eV and atom and averaged over about 0.1 eV, is highest (0.99) at +1.30 eV. Within 1.5 eV of the Fermi level it is lowest (0.39) at −0.15 eV."]}, "run_times": {"this_property": ["Our DFT code, r²SCAN single point with density of states (20 atoms, 300 k-points, 1,944-point k-mesh for the density of states, spin-polarised): 7.2 min on 16 vCPUs (AMD EPYC)."]}}